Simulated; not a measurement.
{"formula": "TaMoN", "space_group": "P4/nmm", "property": "core-level shift in X-ray photoemission", "of": {"line": "Ta 4f", "reference": "tantalum, in space group 229"}, "method": {"name": "r²SCAN without spin–orbit coupling, with a core electron lifted to the Fermi level on one atom in a supercell of 48 atoms, and the valence electrons relaxed (ΔSCF). Our own script subtracts the reference crystal's result", "program": "VASP 6.6.1", "known_error": "In our tests on 43 lines of metals it missed the measured shifts by 0.3 eV on average, and Pd's and Pt's in intermetallics were about 0.6 too high."}, "notes": ["A positive shift is a higher binding energy than the reference's. The initial-state part is from the level's depth in the ground state, and the screening part is positive where the hole is screened less well than in the reference. Satellites, vibrations and surfaces are left out.", "The level's depth is from the crystal's own cell, and the screening part from two runs of the supercell with the same settings, with the hole and without. There the hole's atom is a species of its own, and the others may have softer PAW files.", "The reference was calculated at its measured structure."], "values": {"binding_energy_from_the_fermi_level_eV": 23.85, "binding_energy_shift_eV": 2.25, "initial_state_part_eV": 2.11, "screening_part_eV": 0.14, "counted_from": "the Fermi level", "reference_counted_from": "the Fermi level"}, "structure": {"origin_choice": 2, "cell": {"a": 3.077, "c": 7.813}, "sites": [["Ta", "2c", 0.25, 0.25, 0.1663], ["Mo", "2c", 0.25, 0.25, 0.597], ["N", "2c", 0.25, 0.25, 0.8768]], "relaxed_in": "r²SCAN", "starting_structure": "a measured one from the Crystallography Open Database"}, "ground_state": {"method": "r²SCAN", "program": "our DFT code", "energy_above_hull_meV_per_atom": 19, "magnetic_order": "none"}, "run_times": {"this_property": ["VASP, r²SCAN ground state with its core levels, 2 runs: 19 s (1 atom, 23×23×23 k-mesh) and 53 s (6 atoms, 1,152 k-points) on 16 vCPUs (AMD EPYC).", "VASP, r²SCAN ΔSCF core-level binding energy from a ground state and a core-hole run, 2 runs: 5.0 min (27 atoms, 4×4×4 k-mesh) and 9.4 min (48 atoms, 36 k-points) on 16 vCPUs (Intel Xeon).", "Together these used 4.1 vCPU-hours.", "Its runs, timed or not, include those on its reference."]}}